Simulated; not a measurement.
{"series": "The (10-17)[1-210] symmetric tilt boundary in hcp crystals", "what_changes": "the crystal", "about": "These values are gathered from the members' own records, and the series may have further members that aren't given here. A pair of members is compared in the methods that have both. The methods disagree on it if two put it in opposite orders, each by more than any stated margin, and it's otherwise too close to tell if one is within that margin. Signs are counted likewise. A percentage is null where the mean size is within the margin. Agreement between methods doesn't show that they're right.", "quantities": [{"quantity": "the boundary's energy, in J/m²", "methods_and_checks": [{"for": ["Co"], "about": "DFT at 0 K in the DFT code, on the lowest form that a search with potentials found, but for any that was set aside. The parted faces keep the boundary's repeat, with no larger reconstruction, and may keep part of the boundary. This sort missed its lab check, of clean boundaries in metals. The median of three of our higher-energy boundaries stood for a polycrystal. The energies were measured hot, and ours are at 0 K. Works of separation are unchecked."}, {"for": ["Ru"], "about": "DFT at 0 K in the DFT code, on the lowest form that a search with potentials found, but for any that was set aside. r²SCAN relaxed it, and PBEsol and RPBE are single points, scaled to their own bulk volumes. The parted faces keep the boundary's repeat, with no larger reconstruction, and may keep part of the boundary. This sort missed its lab check, of clean boundaries in metals. The median of three of our higher-energy boundaries stood for a polycrystal. The energies were measured hot, and ours are at 0 K. Works of separation are unchecked."}], "members": [{"member": "Co"}, {"member": "Ru", "r²SCAN": 1.738, "PBEsol": 1.858, "RPBE": 1.585}]}, {"quantity": "the work of separation, in J/m²", "methods_and_checks": [{"for": ["Co"], "about": "DFT at 0 K in the DFT code, on the lowest form that a search with potentials found, but for any that was set aside. The parted faces keep the boundary's repeat, with no larger reconstruction, and may keep part of the boundary. This sort missed its lab check, of clean boundaries in metals. The median of three of our higher-energy boundaries stood for a polycrystal. The energies were measured hot, and ours are at 0 K. Works of separation are unchecked."}, {"for": ["Ru"], "about": "DFT at 0 K in the DFT code, on the lowest form that a search with potentials found, but for any that was set aside. r²SCAN relaxed it, and PBEsol and RPBE are single points, scaled to their own bulk volumes. The parted faces keep the boundary's repeat, with no larger reconstruction, and may keep part of the boundary. This sort missed its lab check, of clean boundaries in metals. The median of three of our higher-energy boundaries stood for a polycrystal. The energies were measured hot, and ours are at 0 K. Works of separation are unchecked."}], "members": [{"member": "Co"}, {"member": "Ru", "r²SCAN": 4.59, "PBEsol": 4.92, "RPBE": 3.8}]}, {"quantity": "the excess volume, in Å³/Å²", "methods_and_checks": [{"for": ["Co"], "about": "DFT at 0 K in the DFT code, on the lowest form that a search with potentials found, but for any that was set aside. The parted faces keep the boundary's repeat, with no larger reconstruction, and may keep part of the boundary. This sort missed its lab check, of clean boundaries in metals. The median of three of our higher-energy boundaries stood for a polycrystal. The energies were measured hot, and ours are at 0 K. Works of separation are unchecked."}, {"for": ["Ru"], "about": "DFT at 0 K in the DFT code, on the lowest form that a search with potentials found, but for any that was set aside. r²SCAN relaxed it, and PBEsol and RPBE are single points, scaled to their own bulk volumes. The parted faces keep the boundary's repeat, with no larger reconstruction, and may keep part of the boundary. This sort missed its lab check, of clean boundaries in metals. The median of three of our higher-energy boundaries stood for a polycrystal. The energies were measured hot, and ours are at 0 K. Works of separation are unchecked."}], "members": [{"member": "Co"}, {"member": "Ru", "r²SCAN": 0.24}]}]}